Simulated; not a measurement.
{"formula": "Ni3(P2O7)2", "space_group": "P1", "property": "magnetic ground state among collinear orders", "method": {"name": "r²SCAN+U (U = 2.4 eV on Ni)", "program": "dft", "known_error": "On oxides and halides with a U in our tests, it told rightly whether a magnet has a net moment or is an antiferromagnet in 158 of 184, missed measured ordered moments by 0.3 μB on average, and gave an order to 10 of 11 that really have none. Its competing phases and elements may have used any of our builds. Put on one zero, their energies agreed within 0.13 meV per atom in nine of ten, but about one magnetic run in fifty ended in another state."}, "notes": ["The moments are spins alone, and a site's is that within a sphere whose radius is about 0.4 of its atom's shortest bond.", "A label such as Ni6 counts that element's sites, in the structure's order.", "In our tests on oxides, the gap in r²SCAN with a U missed measured ones by 0.5 eV on average, and was about as often too wide as too narrow."], "caution": "Some of these results are doubtful; see the notes after them.", "values": {"magnetic_order": "antiferromagnetic", "kind_of_order_is_decided_in_this_method": true, "net_moment_μB_per_formula_unit": 0.0, "site_moments_μB": {"Ni6": [1.44, -1.44], "Ni3": [1.15, -1.15], "Ni1": [1.68, -1.68], "Ni5": [1.7, -1.7], "Ni2": [1.49, -1.49], "Ni4": [1.73, -1.73], "O28": [0.03, -0.03], "O23": [0.04, -0.04], "O1": [0.05, -0.05], "O22": [0.04, -0.04], "O21": [0.04, -0.04], "O3": [0.11, -0.11], "O20": [0.05, -0.05], "O4": [0.06, -0.06], "O19": [0.04, -0.04], "O5": [0.05, -0.05], "O18": [0.06, -0.06], "O6": [0.09, -0.09], "O17": [0.05, -0.05], "O7": [0.17, -0.17], "O9": [0.06, -0.06], "O14": [0.08, -0.08], "O10": [0.04, -0.04], "O13": [0.1, -0.1], "O11": [0.38, -0.38], "O12": [0.03, -0.03]}, "list_of_orders": [{"order": "the ground state's order (spins opposed in none of the Ni–Ni pairs at 3.17 Å, none at 3.22 Å, 1/4 at 3.59 Å and none at 4.25 Å)", "energy_meV_per_magnetic_atom": -4.9}, {"order": "spins opposed in none of the Ni–Ni pairs at 3.17 Å, all at 3.22 Å, half at 3.59 Å and 1/3 at 4.25 Å", "energy_meV_per_magnetic_atom": -4.8}, {"order": "spins opposed in none of the Ni–Ni pairs at 3.17 Å, all at 3.22 Å, none at 3.59 Å and 2/3 at 4.25 Å", "energy_meV_per_magnetic_atom": -4.6}, {"order": "spins opposed in none of the Ni–Ni pairs at 3.17 Å, none at 3.22 Å, half at 3.59 Å and all at 4.25 Å", "energy_meV_per_magnetic_atom": -3.7}, {"order": "spins opposed in all of the Ni–Ni pairs at 3.17 Å, none at 3.22 Å, half at 3.59 Å and 2/3 at 4.25 Å", "energy_meV_per_magnetic_atom": -2.0}, {"order": "parallel spins", "energy_meV_per_magnetic_atom": 0}]}, "structure": {"cell": {"a": 6.26, "b": 8.328, "c": 9.761, "alpha": 108.77, "beta": 92.19, "gamma": 91.98}, "sites": [["Ni", "1a", 0, 0, 0], ["Ni", "1a", 0.0432, 0.9756, 0.424], ["Ni", "1a", 0.3591, 0.3753, 0.5539], ["Ni", "1a", 0.657, 0.784, 0.6916], ["Ni", "1a", 0.7044, 0.7516, 0.1156], ["Ni", "1a", 0.8491, 0.3741, 0.0567], ["P", "1a", 0.0728, 0.32, 0.336], ["P", "1a", 0.168, 0.7005, 0.7589], ["P", "1a", 0.1909, 0.6715, 0.058], ["P", "1a", 0.512, 0.0739, 0.0563], ["P", "1a", 0.5276, 0.0531, 0.361], ["P", "1a", 0.6358, 0.4318, 0.7758], ["P", "1a", 0.8278, 0.6258, 0.3754], ["P", "1a", 0.8751, 0.1298, 0.7383], ["O", "1a", 0.008, 0.2303, 0.1775], ["O", "1a", 0.0217, 0.8069, 0.099], ["O", "1a", 0.0317, 0.7399, 0.4034], ["O", "1a", 0.0465, 0.0543, 0.6366], ["O", "1a", 0.0754, 0.21, 0.4352], ["O", "1a", 0.1133, 0.5004, 0.0648], ["O", "1a", 0.146, 0.5362, 0.6328], ["O", "1a", 0.2448, 0.648, 0.8928], ["O", "1a", 0.2924, 0.4152, 0.3737], ["O", "1a", 0.306, 0.0075, 0.966], ["O", "1a", 0.3465, 0.8023, 0.7151], ["O", "1a", 0.3502, 0.9545, 0.4021], ["O", "1a", 0.4007, 0.7284, 0.1401], ["O", "1a", 0.4195, 0.3311, 0.7315], ["O", "1a", 0.448, 0.0901, 0.2158], ["O", "1a", 0.5765, 0.2292, 0.4697], ["O", "1a", 0.5861, 0.2454, 0.0495], ["O", "1a", 0.6313, 0.5468, 0.6824], ["O", "1a", 0.657, 0.6976, 0.4772], ["O", "1a", 0.6696, 0.0217, 0.7087], ["O", "1a", 0.6849, 0.9409, 0.0153], ["O", "1a", 0.6926, 0.5165, 0.9364], ["O", "1a", 0.7327, 0.9551, 0.3234], ["O", "1a", 0.7507, 0.5741, 0.214], ["O", "1a", 0.8265, 0.3089, 0.721], ["O", "1a", 0.8903, 0.4499, 0.3927], ["O", "1a", 0.9542, 0.1768, 0.8992], ["O", "1a", 0.9659, 0.7969, 0.7952]], "relaxed_in": "r²SCAN+U (U = 2.4 eV on Ni)", "starting_structure": "a calculated one from the Alexandria database"}, "ground_state": {"method": "r²SCAN+U", "program": "dft", "energy_above_hull_meV_per_atom": 125}, "notes_on_the_results": {"notes": ["By their coarse meshes of k-points, the list's energies can be several meV off.", "The crystal's relaxation began in space group P-1 with 42 atoms in the primitive cell, and didn't keep that symmetry.", "Spins are parallel out to 3.56 Å, and opposed in all of the Ni2–Ni3 pairs at 3.64 Å and in none of the Ni3–Ni4 pairs at 3.65 Å.", "This is the lowest state found from 48 collinear starts. The list's distances and energies, per Ni, are from rougher runs with fewer k-points, on the structure to which parallel spins first relaxed. With the two compared states relaxed and with the full k-points, this state lies 1.3 meV per Ni below parallel spins. The list leaves out further states, from −1.7 up.", "Parallel spins gain 12.2 meV per Ni by a distortion that changes the crystal's symmetry, to which an opposed order led, and the comparison allows for that.", "The electrons with a U may settle in several states, and this is the lowest that a search found in this cell."]}}